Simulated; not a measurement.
{"formula": "TaS4", "space_group": "C2/c", "property": "electronic permittivity and Born charges", "method": {"name": "HSE06 perturbation theory, with the ions held, on the structure from r²SCAN+rVV10", "program": "dft", "known_error": "In our tests of HSE06 on 19 crystals without moments, the electronic permittivity was typically 2% from the measured one, and at worst 35% too low."}, "notes": ["Those differ slightly, which adds to the error of any difference between the runs, and can by itself fail a check.", "The structure's stability wasn't tested in HSE06.", "The values leave out spin–orbit coupling."], "caution": "Some of these results are doubtful; see the notes after them.", "structure": {"cell": {"a": 13.275, "b": 10.452, "c": 7.011, "beta": 113.38}, "sites": [["Ta", "8f", 0.1327, 0.2486, 0.3824], ["S", "8f", 0.0094, 0.3474, 0.0191], ["S", "8f", 0.0291, 0.1504, 0.037], ["S", "8f", 0.228, 0.1907, 0.7578], ["S", "8f", 0.2476, 0.0594, 0.5538]], "relaxed_in": "r²SCAN+rVV10", "starting_structure": "a guess, made by putting other elements into another crystal's structure, and relaxing or resizing it with learned potentials"}, "values": {"electronic_permittivity": null, "refractive_index": null, "principal_refractive_indices": null, "birefringence": null, "reflectance_below_the_gap": null, "electronic_polarisability_Å3_per_formula_unit": null, "electronic_permittivity_tensor": null, "born_charges_e": null}, "ground_state": {"method": "r²SCAN+rVV10", "program": "dft", "energy_above_hull_meV_per_atom": 67, "magnetic_order": "none"}, "notes_on_the_results": {"notes": ["The numbers that follow are only as calculated, and are too unsure to count as results. The response to a field didn't converge with the k-points of our usual mesh, and no finer one was run.", "Electronic permittivity ε∞, with the ions held: 4.81 along b, and from 4.79 to 9.80 in the plane of a and c, with a mean of 6.47. Well below the gap and above the vibrations, the mean gives a refractive index of 2.543, and the birefringence is 0.941.", "Born charges in e, as means over directions: Ta +1.60 (principal values +0.29, +1.41 and +3.09), S1 −0.55 (principal values −1.18, −0.45 and −0.02), S2 −0.52 (principal values −1.12, −0.49 and +0.04), S3 −0.50 (principal values −0.73, −0.55 and −0.22), S4 −0.02 (principal values −0.45, −0.11 and +0.49).", "Where the gap without exact exchange is narrow or closed, as it is here, HSE06's electronic permittivity can be far off.", "The remaining notes are on the crystal's structure and ground state.", "Learned potentials relaxed some other structures of this formula and put them higher, and DFT didn't calculate them, so one may still be lower.", "At its size, the gap in r²SCAN+rVV10 is typically 20 to 40% too narrow, by our tests, and can be under half the real one."]}, "run_times": {"this_property": ["HSE06 single point (20 atoms, 24 k-points): 27 s on 16 vCPUs (AMD EPYC).", "HSE06 DFPT permittivity and Born charges with their ground state (20 atoms, 24 k-points): 19 min on 32 vCPUs (AMD EPYC).", "r²SCAN DFPT permittivity and Born charges with their ground state (20 atoms, 24 k-points): 1.9 min on 16 vCPUs (AMD EPYC).", "r²SCAN DFPT permittivity and Born charges with their ground state (20 atoms, 96 k-points, further k-points of its own for the field's response): 2.5 min on 16 vCPUs (AMD EPYC).", "Together these used 12 vCPU-hours."]}}